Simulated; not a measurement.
{"formula": "Nb3Au", "space_group": "Pm-3n", "property": "relaxed structure and ground state", "method": {"name": "vdW-DF2", "program": "VASP 6.6.1", "in_general": "The crystal is relaxed with density functional theory in VASP, a plane-wave PAW code, using vdW-DF2, a nonlocal van der Waals functional, with spin. DFT starts from a learned potential's guess (PET-MAD or PET-OMat) where that lies near the starting structure, and from the starting structure too where the guess goes far. A few collinear magnetic orders are tried wherever a moment survives, and the relaxation keeps the starting symmetry unless such an order lowers it. All this is at 0 K, for perfectly ordered crystals, without zero-point energy, spin–orbit coupling or a Hubbard U. VASP gives the energies, forces and stresses, and our own optimiser moves the atoms and the cell, with the stress corrected for the finite cutoff."}, "structure": {"cell": {"a": 5.36}, "sites": [["Nb", "6c", 0.25, 0, 0.5], ["Au", "2a", 0, 0, 0]], "relaxed_in": "vdW-DF2", "starting_structure": "a measured one from the Crystallography Open Database", "before_relaxation": {"space_group": "Pm-3n", "cell": {"a": 5.208}, "sites": [["Nb", "6c", 0.25, 0, 0.5], ["Au", "2a", 0, 0, 0]]}}, "values": {"volume_Å3_per_atom": 19.25, "density_g_per_cm3": 10.26, "formation_energy_eV_per_atom": -0.031, "band_gap_eV": 0.0, "magnetic_order": "none"}, "measured": ["Measured at an unlisted temperature: a = 5.208 Å (Flükiger et al., Physics Letters A, 1969; COD 1510254). The relaxed volume is 9.0% larger."], "notes_on_the_results": {"notes": ["Relaxed Nb₃Au: space group Pm-3n, 8 atoms in the primitive cell, 19.25 Å³ per atom, 10.26 g/cm³", "Neighbours: Nb has 10 Nb (2 at 2.68 and 8 at 3.28 Å) and 4 Au at 3.00 Å. Au has 12 Nb at 3.00 Å [icosahedron].", "Formation energy: −0.031 eV per atom, from bcc Nb (space group Im-3m) and fcc Au (space group Fm-3m).", "Magnetism: no moments. No lower state came from starting with parallel or opposed spins.", "Band gap (vdW-DF2): none, so it is a metal. The density of states at the Fermi level, averaged over about 0.1 eV, is 1.95 per eV per atom."]}, "run_times": {"this_calculation": ["VASP, vdW-DF2 single point, 6 runs (8 atoms): from 44 s (256 k-points, light settings) to 2.4 min (256 k-points, spin-polarised, light settings) on 16 vCPUs, summing to 8.4 min.", "VASP, vdW-DF2 single point, 3 runs (16 atoms, 128 k-points, spin-polarised, light settings): 2.7 to 4.9 min each on 32 vCPUs, summing to 12 min.", "The learned potential PET-OMat, finite-difference Hessian to precondition DFT's relaxation (8 atoms): 16 s on 4 vCPUs (AMD EPYC).", "VASP, vdW-DF2 relaxation (8 atoms, 128 k-points, 3 steps): 2.5 min on 16 vCPUs (AMD EPYC).", "VASP, vdW-DF2 single point with band energies (8 atoms, 500 k-points, bands at 48 k-points): 2.2 min on 16 vCPUs (AMD EPYC).", "Together these used 9.7 vCPU-hours."]}}